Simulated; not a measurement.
{"material": "amorphous Hf₇₅Nb₂₅ oxide", "nominal_atomic_percent": {"Hf": 24.0, "Nb": 8.0, "O": 68.0}, "how_its_cells_were_made": "The learned potential PET-MAD-S 1.6 cooled 6 melts of about 100 atoms (starting temperature 4300 to 4500 K) at 94 to 99 K/ps, with its pressure corrected to DFT's, to 45% of their starting temperature, and then to 300 K in a few ps. VASP, in r²SCAN+rVV10 without spin, then relaxed each glass's atoms and volume at 0 K. Springs kept the hot anions from pairing. So fast a quench leaves more disorder than a real glass has, and the composition may really crystallise or unmix.", "cells": 6, "density": {"method": "The volume that VASP's r²SCAN+rVV10 gave after the learned potential's quench.", "known_error": "It was 4% from the measured density (root mean square) in 45 oxide glasses and dense films.", "g_per_cm3": 8.28}, "thermal_conductivity": {"method": "Calculated by the harmonic theory of Allen and Feldman, in r²SCAN+rVV10 without spin, by our plane-wave PAW DFT code. That relaxed each cell's atoms again at its volume, to 0.003 eV/Å, and found its force constants by perturbation theory, at 500 eV and Γ. They were interpolated to 4×4×4 wavevectors, with the long-ranged forces of the Born charges. A mode's diffusivity sums its couplings to the others by the heat flux, and we gave that sum's delta function a Gaussian's standard deviation of 1.1 to 1.2 meV, which is four spacings of the lower half of the modes. The modes have Bose–Einstein statistics, and the structure is frozen at every temperature. Anharmonicity, the long free paths of sound waves, any electrons' heat and a film's interfaces are left out.", "known_error": "It usually reads low, and it failed its check on films. For about 55 bulk oxide glasses at room temperature, it gave a median 0.8 of the measured value, and 0.65 to 1.1 for eight in ten. About a quarter of those were measured as diffusivities, which we multiplied by our own heat capacities. For 19 oxide and nitride films the median was 0.8 too, but that range was 0.5 to 1.6, and it predicted the changes between one laboratory's films no better than assuming none. In–Zn and In–Ga–Zn oxides read 0.45 to 0.75, and no oxide of Hf or Zr could be checked. Other temperatures are nearly unchecked, and the cold values can be much lower still, as Si₃N₄'s was at 100 K.", "numerical_tests": "In tests on three to fourteen oxide cells each, other k-points, a higher cutoff or HSE06 moved the value at 300 K by under 2%. Twice the atoms moved Al₂O₃'s by 2%, and SiO₂'s by −1 ± 8%. VASP's force constants, with our own sum, agreed within 3% in two cells.", "cautions": ["Some of these results are doubtful; see the notes after them."], "at_300_k_w_per_m_k": 0.838, "its_standard_error_over_the_cells": 0.02, "by_cell_at_300_k_w_per_m_k": {"1": 0.817, "2": 0.87, "3": 0.85, "4": 0.929, "5": 0.785, "6": 0.778}, "thermal_diffusivity_at_300_k_mm2_per_s": 0.332, "by_temperature_w_per_m_k": {"100 K": 0.403, "150 K": 0.56, "200 K": 0.681, "250 K": 0.772, "300 K": 0.838, "400 K": 0.922, "500 K": 0.97, "600 K": 0.998}, "notes_on_the_results": {"cautions": ["In cell 2, some interpolated modes away from Γ are imaginary, and are left out."]}}, "minimum_thermal_conductivity": {"method": "Cahill and Pohl's formula, for comparison, with the speeds of sound from Voigt's averages of VASP's r²SCAN+rVV10 elastic constants. For those a learned potential proposed how the ions follow a strain.", "known_error": "For about 75 oxides and nitrides, the value at 300 K was a median 1.0 times the measured one, and 0.7 to 1.6 for eight in ten. Such cells' Young's moduli average about a fifth under the measured ones, so the speeds are probably a tenth low.", "longitudinal_and_transverse_speeds_km_per_s": [4.8, 2.5], "at_300_k_w_per_m_k": 0.93, "at_high_temperature_w_per_m_k": 1.0}, "thermodynamics": {"method": "Our harmonic sums over the same r²SCAN+rVV10 modes of our DFT code, at constant volume.", "known_error": "They weren't checked against measurements. They leave out anharmonicity, expansion, the glass transition and the configurational entropy.", "heat_capacity_j_per_g_k": {"100 K": 0.126, "150 K": 0.189, "200 K": 0.239, "250 K": 0.277, "300 K": 0.305, "400 K": 0.341, "500 K": 0.362, "600 K": 0.375}, "vibrational_entropy_at_300_k_j_per_k_and_mole_of_atoms": 19.7, "zero_point_energy_mev_per_atom": 69.5}, "vibrations": {"method": "Our sums over the same harmonic r²SCAN+rVV10 modes and Allen–Feldman diffusivities of our DFT code, with the cells pooled. A participation ratio is 1 where all atoms share a mode's energy equally.", "known_error": "They weren't checked against measurements. In four cells of various glasses, VASP's wavenumbers agreed within about 5 cm⁻¹ (root mean square). So small a cell describes the lowest band poorly, and overstates a localised mode's participation ratio.", "columns": ["per cent of the modes", "their mean diffusivity in mm²/s", "per cent of the conductivity at 300 K", "their mean participation ratio at Γ", "per cent of the infrared intensity at Γ, by the Born charges of every cell"], "by_wavenumber_per_cm": {"0 to 50": [1.8, 0.85, 6.0, 0.16, 0.1], "50 to 100": [7.4, 0.483, 14.2, 0.23, 0.6], "100 to 150": [9.8, 0.384, 14.7, 0.26, 1.5], "150 to 200": [8.8, 0.328, 11.0, 0.34, 2.8], "200 to 250": [8.3, 0.259, 7.9, 0.37, 5.4], "250 to 300": [7.1, 0.258, 6.4, 0.36, 10.4], "300 to 350": [6.8, 0.277, 6.3, 0.36, 11.8], "350 to 400": [6.7, 0.299, 6.3, 0.35, 13.2], "400 to 450": [7.1, 0.311, 6.4, 0.34, 12.0], "450 to 500": [6.8, 0.288, 5.3, 0.31, 9.6], "500 to 550": [6.1, 0.288, 4.3, 0.3, 8.1], "550 to 600": [5.6, 0.275, 3.4, 0.28, 6.5], "600 to 650": [4.9, 0.295, 2.9, 0.27, 6.5], "650 to 700": [3.3, 0.297, 1.8, 0.28, 3.3], "700 to 750": [3.0, 0.339, 1.6, 0.27, 2.7], "750 to 800": [3.0, 0.267, 1.1, 0.21, 2.3], "800 to 850": [2.0, 0.171, 0.4, 0.12, 1.4], "850 to 900": [1.1, 0.094, 0.1, 0.08, 1.2], "900 to 950": [0.3, 0.051, 0.0, 0.04, 0.2], "950 to 1000": [0.2, 0.042, 0.0, 0.03, 0.3]}}, "dielectric_response": {"method": "Perturbation theory in r²SCAN+rVV10 by our DFT code, on a shifted 2×2×2 mesh, with the ions' part from the harmonic modes at Γ. One soft mode can dominate that part in a cell, so these are medians over every cell.", "known_error": "These weren't themselves checked against measurements. In 356 oxide cells both constants were a median 2% above those of a method in VASP, whose static constant erred by about 25% against measured oxides. That one was 1.6 to 1.8 times too high for five of nine films with much La or Zr, and only 0.4 to 0.6 of the four highest measured constants, those of Nb₂O₅, SrTa₂O₆, LaLuO₃ and a bismuth borate.", "electronic_dielectric_constant": 4.59, "static_dielectric_constant": 20.8, "mean_born_charges_e": {"Hf": 5.11, "Nb": 5.8, "O": -2.49}}, "run_times": ["r²SCAN+rVV10 relaxation, perturbation theory with a field and Allen–Feldman sums in our DFT code, 6 runs (100 atoms): 615 to 977 s each on 16 vCPUs (AMD EPYC)."]}